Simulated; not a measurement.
{"formula": "BaCo2(P2O7)2", "space_group": "P-1", "property": "magnetic ground state among collinear orders", "method": {"name": "r²SCAN+U (U = 2.3 eV on Co)", "program": "dft", "known_error": "On oxides and halides with a U in our tests, it told rightly whether a magnet has a net moment or is an antiferromagnet in 158 of 184, missed measured ordered moments by 0.3 μB on average, and gave an order to 10 of 11 that really have none. Its competing phases and elements may have used one too. Put on one zero, their energies agreed within 0.13 meV per atom in nine of ten, but about one magnetic run in fifty ended in another state."}, "notes": ["The moments are spins alone, and a site's is that within a sphere whose radius is about 0.4 of its atom's shortest bond.", "A label such as O1 counts that element's sites, in the structure's order.", "In our tests on oxides, the gap in r²SCAN with a U missed measured ones by 0.5 eV on average, and was about as often too wide as too narrow."], "caution": "Some of these results are doubtful; see the notes after them.", "values": {"magnetic_order": "antiferromagnetic", "kind_of_order_is_decided_in_this_method": false, "net_moment_μB_per_formula_unit": 0.0, "site_moments_μB": {"Co": [3.08, -3.08], "O1": [0.07, -0.07], "O2": [0.07, -0.07], "O4": [0.06, -0.06], "O5": [0.09, -0.09], "O6": [0.06, -0.06], "O7": [0.1, -0.1]}, "list_of_orders": [{"order": "the ground state's order (spins opposed in all of the Co–Co pairs at 4.79 Å, none at 5.04 Å, none at 5.12 Å and all at 5.24 Å)", "energy_meV_per_magnetic_atom": -17.0}, {"order": "spins opposed in none of the Co–Co pairs at 4.79 Å, all at 5.04 Å, none at 5.12 Å and all at 5.24 Å", "energy_meV_per_magnetic_atom": -16.2}, {"order": "spins opposed in all of the Co–Co pairs at 4.79 Å, none at 5.04 Å, all at 5.12 Å and none at 5.24 Å", "energy_meV_per_magnetic_atom": -14.3}, {"order": "spins opposed in all of the Co–Co pairs at 4.79 Å, none at 5.04 Å, all at 5.12 Å and all at 5.24 Å", "energy_meV_per_magnetic_atom": -14.1}, {"order": "parallel spins", "energy_meV_per_magnetic_atom": 0}]}, "structure": {"cell": {"a": 6.124, "b": 6.25, "c": 7.849, "alpha": 96.1, "beta": 102.14, "gamma": 105.28}, "sites": [["Ba", "1a", 0, 0, 0], ["Co", "2i", 0.379, 0.6907, 0.2278], ["P", "2i", 0.1824, 0.4655, 0.8083], ["P", "2i", 0.4841, 0.2468, 0.3349], ["O", "2i", 0.0659, 0.6843, 0.2652], ["O", "2i", 0.2141, 0.6436, 0.9671], ["O", "2i", 0.2565, 0.5991, 0.6564], ["O", "2i", 0.3113, 0.3624, 0.2421], ["O", "2i", 0.3369, 0.3107, 0.8478], ["O", "2i", 0.4361, 0.0222, 0.2176], ["O", "2i", 0.475, 0.232, 0.5234]], "relaxed_in": "r²SCAN+U (U = 2.3 eV on Co)", "starting_structure": "a guess, made by putting other elements into another crystal's structure, and relaxing or resizing it with learned potentials"}, "ground_state": {"method": "r²SCAN+U", "program": "dft", "energy_above_hull_meV_per_atom": 13}, "notes_on_the_results": {"notes": ["By their coarse meshes of k-points, the list's energies can be several meV off.", "Spins are opposed in all of the Co–Co pairs at 4.79 Å and in none at 5.04 Å. The spins form (1 −1 0) layers 1.9 to 3.1 Å apart, two up and two down.", "This is the lowest state found from 17 collinear starts. The list's distances and energies, per Co, are from rougher runs with fewer k-points, on the structure relaxed from parallel spins. With the full k-points, and relaxed only where that promised a gain, this state lies 17.0 meV per Co below parallel spins. Relaxing this order promised next to no gain, so its structure is the one to which the parallel start relaxed. The list leaves out further states, from −13.3 up.", "The electrons with a U may settle in several states, and this is the lowest that a search found in this cell."]}}